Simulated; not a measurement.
{"formula": "Ca3Zn2Sb4", "space_group": "C2/m", "property": "orbital make-up of the electronic states", "method": {"name": "r²SCAN+rVV10, with Löwdin's projections of the states", "program": "our DFT code", "known_error": "In our tests on 61 crystals, our DFT code and VASP agreed within 0.05 eV on a centre and 1 point on a share nine times in ten, but another choice of orbitals often changes a share by 10 to 60% of itself, and typically moves a centre by 0.1 eV, or by 0.3 for an early metal's d and 0.7 for a metal's p."}, "notes": ["Our DFT code projects the states on free atoms' orbitals, made orthogonal by Löwdin's method, and our own script averages over energy, so counts and shares are approximate.", "A shell's centre is the mean energy of the middle 80% of its filled states, over all its element's atoms, and its marks are the means around their 10% and 90% points. Its count includes its share of the bonds, so a formally empty shell has one too.", "In our tests against measurement (in arXiv:1505.05245 and arXiv:2007.11150), r²SCAN put the d states of Zn and Cd 1.6 to 3.2 eV too high.", "Energies are from the Fermi level, and states are counted down to −17 eV. A shell may have gaps between its marks, so its centre is a mean and needn't be a level. Weight in a distant band can pull a mark far out, and the centre too.", "Densities of states are of both spins, and are converged to about 5%, except beside narrow peaks and in dips. Those at the Fermi level are averaged over about 0.1 eV, so beside a steep edge they take in its tail.", "The rest of the states lies in shells that aren't named, such as most elements' outer s, or in no orbital, as between the atoms. Most metals' empty p shells aren't projected on, so their neighbours' counts and shares take in part of that weight.", "The empty d shell of Ca is projected on for the shares, and not for the counts.", "The d shell of Ca is wide enough to take in part of the neighbours' states, so its weight at the Fermi level can be too high.", "These states are calculated without spin–orbit coupling, which would split Sb 5p."], "structure": {"cell": {"a": 13.622, "b": 4.22, "c": 9.536, "beta": 119}, "sites": [["Ca", "2a", 0, 0, 0], ["Ca", "4i", 0.3747, 0, 0.3032], ["Zn", "4i", 0.3058, 0, 0.6397], ["Sb", "4i", 0.0841, 0, 0.39], ["Sb", "4i", 0.3053, 0, 0.9206]], "relaxed_in": "r²SCAN+rVV10", "starting_structure": "a calculated one from the Alexandria database"}, "values": {"filled_shells": {"Zn 3d": {"electrons_per_atom": 10.0, "centre_eV": -7.51, "lower_mark_eV": -7.7, "upper_mark_eV": -7.3}, "Sb 5s": {"electrons_per_atom": 1.8, "centre_eV": -9.21, "lower_mark_eV": -10.3, "upper_mark_eV": -5.2}, "Sb 5p": {"electrons_per_atom": 4.5, "centre_eV": -2.32, "lower_mark_eV": -4.8, "upper_mark_eV": -0.6}}, "states_at_the_fermi_level_per_eV_per_atom": 0.39, "mean_states_per_eV_per_atom_in_ranges_from_the_fermi_level": {"−1.5 to 0 eV": 0.51, "−0.3 to 0 eV": 0.39, "0 to 0.3 eV": 0.31, "0 to 1.5 eV": 0.22}, "shares_at_the_fermi_level_percent": {"Sb 5p": 68, "Ca 3d": 20, "Sb 5s": 3, "Zn 3d": 1, "the rest": 9}, "states_at_the_fermi_level_per_eV_per_atom_of_its_element": {"Ca 3d": 0.24, "Zn 3d": 0.011, "Sb 5s": 0.026, "Sb 5p": 0.59}}, "ground_state": {"method": "r²SCAN+rVV10", "program": "our DFT code", "energy_above_hull_meV_per_atom": 117, "magnetic_order": "none"}, "notes_on_the_results": {"notes": ["Within 1.5 eV of the Fermi level the density of states, per eV and atom and averaged over about 0.1 eV, is highest (0.75) at −1.20 eV. Within 1.5 eV of the Fermi level it is lowest (0.094) at +1.05 eV.", "The remaining notes are on the crystal's structure and ground state.", "Another structure of this formula, one from Alexandria in space group C2/m too but with its atoms arranged differently, lies 95 meV per atom below the crystal."]}, "run_times": {"this_property": ["Our DFT code, r²SCAN+rVV10 single point with density of states, 2 runs (9 atoms, 9×9×9 k-mesh, 17×17×17 k-mesh for the density of states): 2.6 to 2.9 min each on 16 vCPUs (Intel Xeon).", "Of these, the runs added for the analysis of the shells (methods run: r²SCAN+rVV10) used 41 vCPU-minutes.", "Of these, the runs added for the analysis of the Fermi level (methods run: r²SCAN+rVV10) used 46 vCPU-minutes.", "A calculation may also rest on runs that weren't added for it."]}}